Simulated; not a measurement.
{"formula": "Y2NiF8", "space_group": "C2/m", "property": "magnetic ordering temperature, exchange couplings and magnons", "method": {"name": "r²SCAN+U (U = 2.4 eV on Ni) fit to collinear orders' energies, with a classical Monte Carlo", "program": "The DFT code and UppASD 6.0.2", "known_error": "On oxides and fluorides with a U it was mostly too low, and came within a quarter of the measured ordering temperature for 7 of 9 in our first test but only 1 of 11 in a second, where it gave 0.1 to 2 times the measured one, and it was far too high for a ferromagnetic iodide."}, "notes": ["These values belong to the calculated collinear order, which may well not be the real one, and another order would have others.", "The couplings are from the energies of collinear orders, with the relaxed crystal held. 10 runs were made, in cells of up to 22 atoms. The k-meshes have 32 to 45 points.", "They are fitted to E = −Σ J e·e over pairs of unit vectors, so a positive J favours parallel spins. There are 5 couplings, out to 8.4 Å, which take in those of longer bonds. The fit has no separate term for one bond within that reach. They have as many terms as there are energies, so nothing tests the fit.", "The model leaves out anisotropy, which can hold a collinear order against a small gain.", "The Curie–Weiss temperature is much rougher than an ordering temperature, and can have the wrong sign where couplings compete.", "A coupling's neighbours are the number of such pairs that an atom of its first site has, on average.", "With the same couplings, quantum spins S would have mean-field and Curie–Weiss temperatures (S + 1)/S times as large as these classical ones.", "With a U the couplings and magnons may still be too strong. Classical spins order too low, which can hide that in the temperature.", "The remaining notes are on the crystal's structure and ground state.", "In our tests on five chlorides and bromides, the gap in r²SCAN with a U was up to 1.5 eV too narrow. We have tested no fluoride, whose gap may be several eV too narrow.", "r²SCAN+U can choose the wrong magnetic order, or give one to a crystal that really has none."], "caution": "Some of these results are doubtful; see the notes after them.", "values": {"neel_temperature_K": null, "mean_field_temperature_K": null, "curie_weiss_temperature_K": -2.4, "model_keeps_the_order": false, "magnon_bandwidth_meV": null, "mean_spins_with_what_they_induce_μB": {"Ni": 2.0}, "chief_couplings": [{"pair": "Ni–Ni", "distance_Å": 4.54, "neighbours": 2, "spins": "parallel", "J_meV": 0.01}, {"pair": "Ni–Ni", "distance_Å": 5.89, "neighbours": 4, "spins": "opposed", "J_meV": 0.0}, {"pair": "Ni–Ni", "distance_Å": 6.44, "neighbours": 4, "spins": "opposed", "J_meV": -0.13}, {"pair": "Ni–Ni", "distance_Å": 7.05, "neighbours": 2, "spins": "parallel", "J_meV": -0.07}, {"pair": "Ni–Ni", "distance_Å": 8.38, "neighbours": 4, "spins": "parallel", "J_meV": 0.0}]}, "structure": {"cell": {"a": 9.441, "b": 7.047, "c": 4.543, "beta": 108.94}, "sites": [["Y", "4i", 0.3243, 0, 0.6192], ["Ni", "2a", 0, 0, 0], ["F", "4i", 0.1325, 0, 0.7566], ["F", "4i", 0.4197, 0, 0.2002], ["F", "8j", 0.1462, 0.1923, 0.2644]], "relaxed_in": "r²SCAN+U (U = 2.4 eV on Ni)", "starting_structure": "a calculated one from the Alexandria database"}, "ground_state": {"method": "r²SCAN+U", "program": "dft", "energy_above_hull_meV_per_atom": 49, "magnetic_order": "antiferromagnetic", "kind_of_order_is_decided_in_this_method": false}, "notes_on_the_results": {"notes": ["All of one atom's couplings add up to: Ni +0.35 meV. In such a sum each counts as positive where it favours this order. In the model, parallel spins lie 0.49 meV per spin above this order, with the structure held.", "Cooled in UppASD, the model ends in a spiral or canted state, under 0.01 meV per spin below this order. That gain is 2.5% of the cooled state's energy. In that state the Ni–Ni pairs at 6.44 Å that are opposed in this order have a mean cosine of −0.81, and the Ni–Ni pairs at 7.05 Å that are parallel in this order have a mean cosine of +0.31.", "In a classical Monte Carlo (UppASD) the cooled state orders at 0.22 K, against 1.4 K in mean field. Since that state isn't the collinear order that was calculated, neither of its temperatures is given as a value. In one direction its order has next to no stiffness, since its layers or chains are hardly coupled or since couplings cancel, and a lone layer or chain of such spins never quite orders. So the Monte Carlo's figure is only an estimate: the temperature at which the order spreads across the finite sample that was simulated, or across one of its layers. Whether and where the real crystal orders would depend on its anisotropy and on quantum fluctuations, which are left out.", "The remaining notes are on the crystal's structure and ground state.", "The magnetic order is undecided, since the lowest states are too close to rank with confidence.", "The gap depends on the order: in r²SCAN+U and on the same k-points, another state, with a net moment of 2.0 μB per formula unit, has a gap that is 0.06 eV narrower."]}, "run_times": {"this_property": ["r²SCAN+U single point, 2 runs (22 atoms, 32 k-points, spin-polarised): 21 to 26 s each on 4 vCPUs (AMD EPYC).", "r²SCAN+U single point, 8 runs (22 atoms, spin-polarised): from 8 s (45 k-points) to 13 s (40 k-points) on 16 vCPUs (AMD EPYC), summing to 81 s.", "UppASD, classical Heisenberg Monte Carlo temperature scan with the model's ground state (2 spins and 16 couplings per cell, supercells of some thousands of spins): 66 s on 16 vCPUs (AMD EPYC).", "Together these used 42 vCPU-minutes."]}}